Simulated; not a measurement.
{"series": "A film of polar (Pca2₁) HfO₂ (111), 6 cation planes thick, at the polar bulk's lattice, between Ru(0001) electrodes", "what_changes": "the foreign atoms at the top face", "about": "These values are gathered from the members' own records, and the series may have further members that aren't given here. A pair of members is compared in the methods that have both. The methods disagree on it if two put it in opposite orders, each by more than any stated margin, and it's otherwise too close to tell if one is within that margin. Signs are counted likewise. A percentage is null where the mean size is within the margin. Agreement between methods doesn't show that they're right.", "quantities": [{"quantity": "the electron barrier at the top electrode, with the polarisation pointing towards it, with HSE06's band edges, in eV", "methods_and_checks": ["Each is a shorted, periodic stack at 0 K, relaxed in r²SCAN+rVV10 in VASP from one domain, with interfaces that the learned potential PET-MAD proposed. The other methods are single points on that structure. The electrodes are strained onto the film, by amounts and in cells that can differ between members. An alloy is one ordered arrangement. A stack with an electrode of pure Fe, Co or Ni has collinear spin, and any other has no spin, even if it's magnetic. A barrier is the distance from the Fermi level to the film's band edge, extrapolated to its outermost cations along the straight line of the electrostatic potential at its middle's atoms, whose slope is the field. In a polar (001) fluorite that line is fitted with a tail from each face, which falls to 31% a plane, so its field is the one that the middle would have without the faces' distortions. The values with HSE06's edges are r²SCAN+rVV10's, moved by HSE06's shift of the edge in the film's bulk, so for one bulk their changes are r²SCAN+rVV10's own. These ideal interfaces miss our marks against measured ones, which are rough, oxidised and full of defects. Our 52 barriers with HSE06's edges are a mean of 0.6 eV (28%) off, counting three that we couldn't calculate as wholly wrong, and their changes between electrodes 0.47 eV (94%), with 71% of signs right. In GaN the Fermi level always came out too near the valence band, by up to 1.2 eV. In our own tests, HSE06 in the whole stack differed from its edges alone by a mean of 0.15 eV, and by up to 0.7 (25%). An electrode twice as thick moved two stacks' barriers by up to 0.07 eV (3%), and Quantum ESPRESSO matched VASP's PBEsol barriers to a mean of 0.01 eV (under 1%). Faces of nearly the same energy can have very different barriers, and the search can miss a lower one. Between HfO₂, Hf₀.₅Zr₀.₅O₂ and ZrO₂ on one electrode, beyond the usual shift between those films, 30% of the barriers differed by over 0.25 eV (14% of their mean), and the worst by 2.5 eV, which can reverse the change on switching. So such a difference may come from the face that was found, and not from the film or electrode."], "members": [{"member": "1/2 F added for each outermost cation", "HSE06's edges on r²SCAN+rVV10's line-up": 2.68}, {"member": "1/2 H added for each outermost cation", "HSE06's edges on r²SCAN+rVV10's line-up": 2.64}, {"member": "1/2 N added for each outermost cation", "HSE06's edges on r²SCAN+rVV10's line-up": 2.93}, {"member": "1/2 O added and 1/2 H added for each outermost cation", "HSE06's edges on r²SCAN+rVV10's line-up": 2.81}, {"member": "1/2 O removed and 1/2 F added for each outermost cation", "HSE06's edges on r²SCAN+rVV10's line-up": 2.63}, {"member": "1/2 O removed and 1/2 N added for each outermost cation", "HSE06's edges on r²SCAN+rVV10's line-up": 2.34}, {"member": "no change", "HSE06's edges on r²SCAN+rVV10's line-up": 2.75}]}, {"quantity": "the electron barrier at the top electrode, with the polarisation pointing towards it, in eV", "methods_and_checks": ["Each is a shorted, periodic stack at 0 K, relaxed in r²SCAN+rVV10 in VASP from one domain, with interfaces that the learned potential PET-MAD proposed. The other methods are single points on that structure. The electrodes are strained onto the film, by amounts and in cells that can differ between members. An alloy is one ordered arrangement. A stack with an electrode of pure Fe, Co or Ni has collinear spin, and any other has no spin, even if it's magnetic. A barrier is the distance from the Fermi level to the film's band edge, extrapolated to its outermost cations along the straight line of the electrostatic potential at its middle's atoms, whose slope is the field. In a polar (001) fluorite that line is fitted with a tail from each face, which falls to 31% a plane, so its field is the one that the middle would have without the faces' distortions. These ideal interfaces miss our marks against measured ones, which are rough, oxidised and full of defects. Our 52 barriers with HSE06's edges are a mean of 0.6 eV (28%) off, counting three that we couldn't calculate as wholly wrong, and their changes between electrodes 0.47 eV (94%), with 71% of signs right. In GaN the Fermi level always came out too near the valence band, by up to 1.2 eV. In our own tests, HSE06 in the whole stack differed from its edges alone by a mean of 0.15 eV, and by up to 0.7 (25%). An electrode twice as thick moved two stacks' barriers by up to 0.07 eV (3%), and Quantum ESPRESSO matched VASP's PBEsol barriers to a mean of 0.01 eV (under 1%). Faces of nearly the same energy can have very different barriers, and the search can miss a lower one. Between HfO₂, Hf₀.₅Zr₀.₅O₂ and ZrO₂ on one electrode, beyond the usual shift between those films, 30% of the barriers differed by over 0.25 eV (14% of their mean), and the worst by 2.5 eV, which can reverse the change on switching. So such a difference may come from the face that was found, and not from the film or electrode."], "members": [{"member": "1/2 F added for each outermost cation", "r²SCAN+rVV10": 2.26, "PBEsol": 1.97, "LDA": 1.88, "RPBE": 2.11, "TASK": 2.77}, {"member": "1/2 H added for each outermost cation", "r²SCAN+rVV10": 2.22, "PBEsol": 1.92, "LDA": 1.83, "RPBE": 2.07, "TASK": 2.74}, {"member": "1/2 N added for each outermost cation", "r²SCAN+rVV10": 2.51, "PBEsol": 2.2, "LDA": 2.11, "RPBE": 2.33, "TASK": 3.04}, {"member": "1/2 O added and 1/2 H added for each outermost cation", "r²SCAN+rVV10": 2.39, "PBEsol": 2.05, "LDA": 1.96, "RPBE": 2.2, "TASK": 2.95}, {"member": "1/2 O removed and 1/2 F added for each outermost cation", "r²SCAN+rVV10": 2.21, "PBEsol": 1.91, "LDA": 1.82, "RPBE": 2.04, "TASK": 2.72}, {"member": "1/2 O removed and 1/2 N added for each outermost cation", "r²SCAN+rVV10": 1.91, "PBEsol": 1.66, "LDA": 1.58, "RPBE": 1.78, "TASK": 2.38}, {"member": "no change", "r²SCAN+rVV10": 2.32, "LDA": 1.93, "RPBE": 2.14, "TASK": 2.84}]}, {"quantity": "the electron barrier at the top electrode, with the polarisation pointing away from it, with HSE06's band edges, in eV", "methods_and_checks": ["Each is a shorted, periodic stack at 0 K, relaxed in r²SCAN+rVV10 in VASP from one domain, with interfaces that the learned potential PET-MAD proposed. The other methods are single points on that structure. The electrodes are strained onto the film, by amounts and in cells that can differ between members. An alloy is one ordered arrangement. A stack with an electrode of pure Fe, Co or Ni has collinear spin, and any other has no spin, even if it's magnetic. A barrier is the distance from the Fermi level to the film's band edge, extrapolated to its outermost cations along the straight line of the electrostatic potential at its middle's atoms, whose slope is the field. In a polar (001) fluorite that line is fitted with a tail from each face, which falls to 31% a plane, so its field is the one that the middle would have without the faces' distortions. The values with HSE06's edges are r²SCAN+rVV10's, moved by HSE06's shift of the edge in the film's bulk, so for one bulk their changes are r²SCAN+rVV10's own. These ideal interfaces miss our marks against measured ones, which are rough, oxidised and full of defects. Our 52 barriers with HSE06's edges are a mean of 0.6 eV (28%) off, counting three that we couldn't calculate as wholly wrong, and their changes between electrodes 0.47 eV (94%), with 71% of signs right. In GaN the Fermi level always came out too near the valence band, by up to 1.2 eV. In our own tests, HSE06 in the whole stack differed from its edges alone by a mean of 0.15 eV, and by up to 0.7 (25%). An electrode twice as thick moved two stacks' barriers by up to 0.07 eV (3%), and Quantum ESPRESSO matched VASP's PBEsol barriers to a mean of 0.01 eV (under 1%). Faces of nearly the same energy can have very different barriers, and the search can miss a lower one. Between HfO₂, Hf₀.₅Zr₀.₅O₂ and ZrO₂ on one electrode, beyond the usual shift between those films, 30% of the barriers differed by over 0.25 eV (14% of their mean), and the worst by 2.5 eV, which can reverse the change on switching. So such a difference may come from the face that was found, and not from the film or electrode."], "members": [{"member": "1/2 F added for each outermost cation", "HSE06's edges on r²SCAN+rVV10's line-up": 3.01}, {"member": "1/2 H added for each outermost cation", "HSE06's edges on r²SCAN+rVV10's line-up": 2.69}, {"member": "1/2 N added for each outermost cation", "HSE06's edges on r²SCAN+rVV10's line-up": 2.91}, {"member": "1/2 O added and 1/2 H added for each outermost cation", "HSE06's edges on r²SCAN+rVV10's line-up": 2.98}, {"member": "1/2 O removed and 1/2 F added for each outermost cation", "HSE06's edges on r²SCAN+rVV10's line-up": 2.29}, {"member": "1/2 O removed and 1/2 N added for each outermost cation", "HSE06's edges on r²SCAN+rVV10's line-up": 2.44}, {"member": "no change", "HSE06's edges on r²SCAN+rVV10's line-up": 2.54}]}, {"quantity": "the electron barrier at the top electrode, with the polarisation pointing away from it, in eV", "methods_and_checks": ["Each is a shorted, periodic stack at 0 K, relaxed in r²SCAN+rVV10 in VASP from one domain, with interfaces that the learned potential PET-MAD proposed. The other methods are single points on that structure. The electrodes are strained onto the film, by amounts and in cells that can differ between members. An alloy is one ordered arrangement. A stack with an electrode of pure Fe, Co or Ni has collinear spin, and any other has no spin, even if it's magnetic. A barrier is the distance from the Fermi level to the film's band edge, extrapolated to its outermost cations along the straight line of the electrostatic potential at its middle's atoms, whose slope is the field. In a polar (001) fluorite that line is fitted with a tail from each face, which falls to 31% a plane, so its field is the one that the middle would have without the faces' distortions. These ideal interfaces miss our marks against measured ones, which are rough, oxidised and full of defects. Our 52 barriers with HSE06's edges are a mean of 0.6 eV (28%) off, counting three that we couldn't calculate as wholly wrong, and their changes between electrodes 0.47 eV (94%), with 71% of signs right. In GaN the Fermi level always came out too near the valence band, by up to 1.2 eV. In our own tests, HSE06 in the whole stack differed from its edges alone by a mean of 0.15 eV, and by up to 0.7 (25%). An electrode twice as thick moved two stacks' barriers by up to 0.07 eV (3%), and Quantum ESPRESSO matched VASP's PBEsol barriers to a mean of 0.01 eV (under 1%). Faces of nearly the same energy can have very different barriers, and the search can miss a lower one. Between HfO₂, Hf₀.₅Zr₀.₅O₂ and ZrO₂ on one electrode, beyond the usual shift between those films, 30% of the barriers differed by over 0.25 eV (14% of their mean), and the worst by 2.5 eV, which can reverse the change on switching. So such a difference may come from the face that was found, and not from the film or electrode."], "members": [{"member": "1/2 F added for each outermost cation", "r²SCAN+rVV10": 2.59, "PBEsol": 2.29, "LDA": 2.2, "RPBE": 2.42, "TASK": 3.11}, {"member": "1/2 H added for each outermost cation", "r²SCAN+rVV10": 2.27, "PBEsol": 1.93, "LDA": 1.86, "RPBE": 2.1, "TASK": 2.82}, {"member": "1/2 N added for each outermost cation", "r²SCAN+rVV10": 2.48, "PBEsol": 2.16, "LDA": 2.08, "RPBE": 2.31, "TASK": 3.03}, {"member": "1/2 O added and 1/2 H added for each outermost cation", "r²SCAN+rVV10": 2.56, "PBEsol": 2.21, "LDA": 2.12, "RPBE": 2.36, "TASK": 3.13}, {"member": "1/2 O removed and 1/2 F added for each outermost cation", "r²SCAN+rVV10": 1.87, "PBEsol": 1.6, "LDA": 1.51, "RPBE": 1.72, "TASK": 2.35}, {"member": "1/2 O removed and 1/2 N added for each outermost cation", "r²SCAN+rVV10": 2.02, "PBEsol": 1.77, "LDA": 1.69, "RPBE": 1.88, "TASK": 2.5}, {"member": "no change", "r²SCAN+rVV10": 2.12, "PBEsol": 1.82, "LDA": 1.75, "RPBE": 1.96, "TASK": 2.61}], "agreement": {"margin": 0.05, "all methods": {"on_each_member's_sign": {"agree": 7, "disagree": 0}, "on_each_pair's_order": {"agree": 18, "disagree": 0, "too_close_to_tell": 3}}, "PBEsol against r²SCAN+rVV10": {"on_each_member's_sign": {"agree": 7, "disagree": 0}, "on_each_pair's_order": {"agree": 18, "disagree": 0, "too_close_to_tell": 3}, "mean_difference": -0.304, "mean_absolute_difference_as_percent_of_the_mean_size": 13.4, "mean_absolute_difference_in_changes_between_members_as_percent_of_their_mean_size": 12.8}, "LDA against r²SCAN+rVV10": {"on_each_member's_sign": {"agree": 7, "disagree": 0}, "on_each_pair's_order": {"agree": 19, "disagree": 0}, "mean_difference": -0.386, "mean_absolute_difference_as_percent_of_the_mean_size": 17.0, "mean_absolute_difference_in_changes_between_members_as_percent_of_their_mean_size": 12.8}, "RPBE against r²SCAN+rVV10": {"on_each_member's_sign": {"agree": 7, "disagree": 0}, "on_each_pair's_order": {"agree": 19, "disagree": 0}, "mean_difference": -0.166, "mean_absolute_difference_as_percent_of_the_mean_size": 7.3, "mean_absolute_difference_in_changes_between_members_as_percent_of_their_mean_size": 6.4}, "TASK against r²SCAN+rVV10": {"on_each_member's_sign": {"agree": 7, "disagree": 0}, "on_each_pair's_order": {"agree": 20, "disagree": 0}, "mean_difference": 0.52, "mean_absolute_difference_as_percent_of_the_mean_size": 22.9, "mean_absolute_difference_in_changes_between_members_as_percent_of_their_mean_size": 13.1}}}, {"quantity": "the upward polarisation in the film's middle, as a share of the bulk's at the same strain, after relaxing from the upward state", "methods_and_checks": ["Each is a shorted, periodic stack at 0 K, relaxed in r²SCAN+rVV10 in VASP from one domain, with interfaces that the learned potential PET-MAD proposed. The other methods are single points on that structure. The electrodes are strained onto the film, by amounts and in cells that can differ between members. An alloy is one ordered arrangement. A stack with an electrode of pure Fe, Co or Ni has collinear spin, and any other has no spin, even if it's magnetic. The barriers' changes on switching also miss our mark. Eight are a mean of 0.7 eV (130%) from measured ones, which is worse than guessing no change. SrRuO₃'s screening length on BaTiO₃ is 2.1 and 3.4 times two measured ones. An electrode twice as thick moved two stacks' changes by 0.05 eV (14 and 10%). Faces of nearly the same energy can have very different barriers, and the search can miss a lower one. Between HfO₂, Hf₀.₅Zr₀.₅O₂ and ZrO₂ on one electrode, beyond the usual shift between those films, 30% of the barriers differed by over 0.25 eV (14% of their mean), and the worst by 2.5 eV, which can reverse the change on switching. So such a difference may come from the face that was found, and not from the film or electrode."], "members": [{"member": "1/2 F added for each outermost cation", "r²SCAN+rVV10": 1.1}, {"member": "1/2 H added for each outermost cation", "r²SCAN+rVV10": 1.06}, {"member": "1/2 N added for each outermost cation", "r²SCAN+rVV10": 1.14}, {"member": "1/2 O added and 1/2 H added for each outermost cation", "r²SCAN+rVV10": 1.1}, {"member": "1/2 O removed and 1/2 F added for each outermost cation", "r²SCAN+rVV10": 1.05}, {"member": "1/2 O removed and 1/2 N added for each outermost cation", "r²SCAN+rVV10": 0.97}, {"member": "no change", "r²SCAN+rVV10": 1.08}]}, {"quantity": "the downward polarisation in the film's middle, as a share of the bulk's at the same strain, after relaxing from the downward state", "methods_and_checks": ["Each is a shorted, periodic stack at 0 K, relaxed in r²SCAN+rVV10 in VASP from one domain, with interfaces that the learned potential PET-MAD proposed. The other methods are single points on that structure. The electrodes are strained onto the film, by amounts and in cells that can differ between members. An alloy is one ordered arrangement. A stack with an electrode of pure Fe, Co or Ni has collinear spin, and any other has no spin, even if it's magnetic. The barriers' changes on switching also miss our mark. Eight are a mean of 0.7 eV (130%) from measured ones, which is worse than guessing no change. SrRuO₃'s screening length on BaTiO₃ is 2.1 and 3.4 times two measured ones. An electrode twice as thick moved two stacks' changes by 0.05 eV (14 and 10%). Faces of nearly the same energy can have very different barriers, and the search can miss a lower one. Between HfO₂, Hf₀.₅Zr₀.₅O₂ and ZrO₂ on one electrode, beyond the usual shift between those films, 30% of the barriers differed by over 0.25 eV (14% of their mean), and the worst by 2.5 eV, which can reverse the change on switching. So such a difference may come from the face that was found, and not from the film or electrode."], "members": [{"member": "1/2 F added for each outermost cation", "r²SCAN+rVV10": 0.92}, {"member": "1/2 H added for each outermost cation", "r²SCAN+rVV10": 1.03}, {"member": "1/2 N added for each outermost cation", "r²SCAN+rVV10": 0.94}, {"member": "1/2 O added and 1/2 H added for each outermost cation", "r²SCAN+rVV10": 0.92}, {"member": "1/2 O removed and 1/2 F added for each outermost cation", "r²SCAN+rVV10": 1.13}, {"member": "1/2 O removed and 1/2 N added for each outermost cation", "r²SCAN+rVV10": 1.08}]}, {"quantity": "the top electrode's electron barrier with the polarisation pointing away from it, less that with it pointing towards it, in eV", "methods_and_checks": ["Each is a shorted, periodic stack at 0 K, relaxed in r²SCAN+rVV10 in VASP from one domain, with interfaces that the learned potential PET-MAD proposed. The other methods are single points on that structure. The electrodes are strained onto the film, by amounts and in cells that can differ between members. An alloy is one ordered arrangement. A stack with an electrode of pure Fe, Co or Ni has collinear spin, and any other has no spin, even if it's magnetic. A barrier is the distance from the Fermi level to the film's band edge, extrapolated to its outermost cations along the straight line of the electrostatic potential at its middle's atoms, whose slope is the field. In a polar (001) fluorite that line is fitted with a tail from each face, which falls to 31% a plane, so its field is the one that the middle would have without the faces' distortions. A cubic electrode on a perovskite starts from one registry in both polarities, and otherwise each polarity has its own lowest interfaces. A change in their bonding can outweigh the imperfect screening, and reverse the sign. The barriers' changes on switching also miss our mark. Eight are a mean of 0.7 eV (130%) from measured ones, which is worse than guessing no change. SrRuO₃'s screening length on BaTiO₃ is 2.1 and 3.4 times two measured ones. An electrode twice as thick moved two stacks' changes by 0.05 eV (14 and 10%). Faces of nearly the same energy can have very different barriers, and the search can miss a lower one. Between HfO₂, Hf₀.₅Zr₀.₅O₂ and ZrO₂ on one electrode, beyond the usual shift between those films, 30% of the barriers differed by over 0.25 eV (14% of their mean), and the worst by 2.5 eV, which can reverse the change on switching. So such a difference may come from the face that was found, and not from the film or electrode."], "members": [{"member": "1/2 F added for each outermost cation"}, {"member": "1/2 H added for each outermost cation", "r²SCAN+rVV10": 0.05, "PBEsol": 0.01, "LDA": 0.03, "RPBE": 0.03, "TASK": 0.08}, {"member": "1/2 N added for each outermost cation", "r²SCAN+rVV10": -0.02, "PBEsol": -0.04, "LDA": -0.04, "RPBE": -0.02, "TASK": -0.01}, {"member": "1/2 O added and 1/2 H added for each outermost cation", "TASK": 0.18}, {"member": "1/2 O removed and 1/2 F added for each outermost cation", "PBEsol": -0.31, "LDA": -0.31, "TASK": -0.38}, {"member": "1/2 O removed and 1/2 N added for each outermost cation", "r²SCAN+rVV10": 0.1, "PBEsol": 0.1, "LDA": 0.11, "RPBE": 0.1, "TASK": 0.12}, {"member": "no change", "r²SCAN+rVV10": -0.21, "PBEsol": -0.18, "LDA": -0.18, "RPBE": -0.19, "TASK": -0.22}]}, {"quantity": "the top electrode's effective screening length, in Å", "methods_and_checks": ["Each is a shorted, periodic stack at 0 K, relaxed in r²SCAN+rVV10 in VASP from one domain, with interfaces that the learned potential PET-MAD proposed. The other methods are single points on that structure. The electrodes are strained onto the film, by amounts and in cells that can differ between members. An alloy is one ordered arrangement. A stack with an electrode of pure Fe, Co or Ni has collinear spin, and any other has no spin, even if it's magnetic. A barrier is the distance from the Fermi level to the film's band edge, extrapolated to its outermost cations along the straight line of the electrostatic potential at its middle's atoms, whose slope is the field. In a polar (001) fluorite that line is fitted with a tail from each face, which falls to 31% a plane, so its field is the one that the middle would have without the faces' distortions. The effective screening length is ε₀ times the barrier's change on switching, over the displacement field's. A cubic electrode on a perovskite starts from one registry in both polarities, and otherwise each polarity has its own lowest interfaces. A change in their bonding can outweigh the imperfect screening, and reverse the sign. The barriers' changes on switching also miss our mark. Eight are a mean of 0.7 eV (130%) from measured ones, which is worse than guessing no change. SrRuO₃'s screening length on BaTiO₃ is 2.1 and 3.4 times two measured ones. An electrode twice as thick moved two stacks' changes by 0.05 eV (14 and 10%). Faces of nearly the same energy can have very different barriers, and the search can miss a lower one. Between HfO₂, Hf₀.₅Zr₀.₅O₂ and ZrO₂ on one electrode, beyond the usual shift between those films, 30% of the barriers differed by over 0.25 eV (14% of their mean), and the worst by 2.5 eV, which can reverse the change on switching. So such a difference may come from the face that was found, and not from the film or electrode."], "members": [{"member": "1/2 F added for each outermost cation"}, {"member": "1/2 H added for each outermost cation", "r²SCAN+rVV10": 0.006}, {"member": "1/2 N added for each outermost cation", "r²SCAN+rVV10": -0.003}, {"member": "1/2 O added and 1/2 H added for each outermost cation", "r²SCAN+rVV10": 0.023}, {"member": "1/2 O removed and 1/2 F added for each outermost cation", "r²SCAN+rVV10": -0.042}, {"member": "1/2 O removed and 1/2 N added for each outermost cation", "r²SCAN+rVV10": 0.014}, {"member": "no change", "r²SCAN+rVV10": -0.026}]}, {"quantity": "the built-in voltage, as the top's electron barrier less the bottom's at no displacement field, in V", "methods_and_checks": ["Each is a shorted, periodic stack at 0 K, relaxed in r²SCAN+rVV10 in VASP from one domain, with interfaces that the learned potential PET-MAD proposed. The other methods are single points on that structure. The electrodes are strained onto the film, by amounts and in cells that can differ between members. An alloy is one ordered arrangement. A stack with an electrode of pure Fe, Co or Ni has collinear spin, and any other has no spin, even if it's magnetic. A barrier is the distance from the Fermi level to the film's band edge, extrapolated to its outermost cations along the straight line of the electrostatic potential at its middle's atoms, whose slope is the field. In a polar (001) fluorite that line is fitted with a tail from each face, which falls to 31% a plane, so its field is the one that the middle would have without the faces' distortions. The four built-in voltages that we checked against measurements were a mean of 1.3 V (about 190%) off, and two had the wrong sign. Faces of nearly the same energy can have very different barriers, and the search can miss a lower one. Between HfO₂, Hf₀.₅Zr₀.₅O₂ and ZrO₂ on one electrode, beyond the usual shift between those films, 30% of the barriers differed by over 0.25 eV (14% of their mean), and the worst by 2.5 eV, which can reverse the change on switching. So such a difference may come from the face that was found, and not from the film or electrode."], "members": [{"member": "1/2 F added for each outermost cation"}, {"member": "1/2 H added for each outermost cation", "r²SCAN+rVV10": 0.02, "PBEsol": 0.01, "LDA": 0.0, "RPBE": 0.03, "TASK": 0.05}, {"member": "1/2 N added for each outermost cation", "r²SCAN+rVV10": 0.25, "PBEsol": 0.23, "LDA": 0.23, "RPBE": 0.23, "TASK": 0.28}, {"member": "1/2 O added and 1/2 H added for each outermost cation", "r²SCAN+rVV10": 0.22, "PBEsol": 0.18, "RPBE": 0.2, "TASK": 0.27}, {"member": "1/2 O removed and 1/2 F added for each outermost cation", "PBEsol": -0.15, "LDA": -0.15, "RPBE": -0.15}, {"member": "1/2 O removed and 1/2 N added for each outermost cation", "r²SCAN+rVV10": -0.21, "PBEsol": -0.18, "RPBE": -0.19, "TASK": -0.24}]}, {"quantity": "the energy polarised upwards less downwards, in J/m²", "methods_and_checks": ["Each is a shorted, periodic stack at 0 K, relaxed in r²SCAN+rVV10 in VASP from one domain, with interfaces that the learned potential PET-MAD proposed. The other methods are single points on that structure. The electrodes are strained onto the film, by amounts and in cells that can differ between members. An alloy is one ordered arrangement. A stack with an electrode of pure Fe, Co or Ni has collinear spin, and any other has no spin, even if it's magnetic. These energies have no measured values to be checked against. Faces of nearly the same energy can have very different barriers, and the search can miss a lower one. Between HfO₂, Hf₀.₅Zr₀.₅O₂ and ZrO₂ on one electrode, beyond the usual shift between those films, 30% of the barriers differed by over 0.25 eV (14% of their mean), and the worst by 2.5 eV, which can reverse the change on switching. So such a difference may come from the face that was found, and not from the film or electrode."], "members": [{"member": "1/2 F added for each outermost cation", "r²SCAN+rVV10": -0.39, "PBEsol": -0.31, "RPBE": -0.21}, {"member": "1/2 H added for each outermost cation", "RPBE": -0.14}, {"member": "1/2 N added for each outermost cation", "r²SCAN+rVV10": -0.43, "PBEsol": -0.42, "LDA": -0.43, "RPBE": -0.36}, {"member": "1/2 O added and 1/2 H added for each outermost cation", "r²SCAN+rVV10": -0.27, "PBEsol": -0.24, "LDA": -0.31, "RPBE": -0.05}, {"member": "1/2 O removed and 1/2 F added for each outermost cation", "r²SCAN+rVV10": -0.06, "PBEsol": -0.09, "LDA": -0.1, "RPBE": -0.02}, {"member": "1/2 O removed and 1/2 N added for each outermost cation", "r²SCAN+rVV10": -0.22, "PBEsol": -0.22, "LDA": -0.23, "RPBE": -0.2}]}, {"quantity": "the energy of the change, with the film polarised upwards, in eV for each atom or OH added, removed or replaced, against the gases' molecules", "methods_and_checks": ["Each is a shorted, periodic stack at 0 K, relaxed in r²SCAN+rVV10 in VASP from one domain, with interfaces that the learned potential PET-MAD proposed. The other methods are single points on that structure. The electrodes are strained onto the film, by amounts and in cells that can differ between members. An alloy is one ordered arrangement. A stack with an electrode of pure Fe, Co or Ni has collinear spin, and any other has no spin, even if it's magnetic. These energies have no measured values to be checked against. Faces of nearly the same energy can have very different barriers, and the search can miss a lower one. Between HfO₂, Hf₀.₅Zr₀.₅O₂ and ZrO₂ on one electrode, beyond the usual shift between those films, 30% of the barriers differed by over 0.25 eV (14% of their mean), and the worst by 2.5 eV, which can reverse the change on switching. So such a difference may come from the face that was found, and not from the film or electrode."], "members": [{"member": "1/2 F added for each outermost cation", "r²SCAN+rVV10": -3.93, "PBEsol": -3.39, "LDA": -3.71, "RPBE": -3.19}, {"member": "1/2 H added for each outermost cation", "r²SCAN+rVV10": -0.6, "PBEsol": -0.6, "LDA": -0.73}, {"member": "1/2 N added for each outermost cation", "r²SCAN+rVV10": -1.17, "PBEsol": -1.12, "LDA": -1.45, "RPBE": -0.46}, {"member": "1/2 O added and 1/2 H added for each outermost cation", "r²SCAN+rVV10": -3.28, "PBEsol": -3.09, "LDA": -3.69, "RPBE": -2.21}, {"member": "1/2 O removed and 1/2 F added for each outermost cation", "r²SCAN+rVV10": -0.18, "PBEsol": -0.04, "LDA": -0.04, "RPBE": -0.03}, {"member": "1/2 O removed and 1/2 N added for each outermost cation", "r²SCAN+rVV10": 2.02, "PBEsol": 1.76, "LDA": 1.83}]}, {"quantity": "the energy of the change, with the film polarised downwards, in eV for each atom or OH added, removed or replaced, against the gases' molecules", "methods_and_checks": ["Each is a shorted, periodic stack at 0 K, relaxed in r²SCAN+rVV10 in VASP from one domain, with interfaces that the learned potential PET-MAD proposed. The other methods are single points on that structure. The electrodes are strained onto the film, by amounts and in cells that can differ between members. An alloy is one ordered arrangement. A stack with an electrode of pure Fe, Co or Ni has collinear spin, and any other has no spin, even if it's magnetic. These energies have no measured values to be checked against. Faces of nearly the same energy can have very different barriers, and the search can miss a lower one. Between HfO₂, Hf₀.₅Zr₀.₅O₂ and ZrO₂ on one electrode, beyond the usual shift between those films, 30% of the barriers differed by over 0.25 eV (14% of their mean), and the worst by 2.5 eV, which can reverse the change on switching. So such a difference may come from the face that was found, and not from the film or electrode."], "members": [{"member": "1/2 F added for each outermost cation", "r²SCAN+rVV10": -3.38, "PBEsol": -2.96, "LDA": -3.24, "RPBE": -2.89}, {"member": "1/2 H added for each outermost cation", "r²SCAN+rVV10": -0.38, "PBEsol": -0.38, "LDA": -0.5, "RPBE": -0.14}, {"member": "1/2 N added for each outermost cation", "r²SCAN+rVV10": -0.57, "PBEsol": -0.53, "LDA": -0.85, "RPBE": 0.04}, {"member": "1/2 O added and 1/2 H added for each outermost cation", "r²SCAN+rVV10": -2.89, "PBEsol": -2.74, "LDA": -3.25, "RPBE": -2.14}, {"member": "1/2 O removed and 1/2 F added for each outermost cation", "r²SCAN+rVV10": -0.1, "PBEsol": 0.08, "LDA": 0.11, "RPBE": 0.01}, {"member": "1/2 O removed and 1/2 N added for each outermost cation", "r²SCAN+rVV10": 2.33, "PBEsol": 2.06, "LDA": 2.15, "RPBE": 2.28}], "agreement": {"margin": 0.05, "all methods": {"on_each_member's_sign": {"agree": 4}, "on_each_pair's_order": {"agree": 12}}, "PBEsol against r²SCAN+rVV10": {"on_each_member's_sign": {"agree": 5}, "on_each_pair's_order": {"agree": 15, "disagree": 0}, "mean_difference": 0.0867, "mean_absolute_difference_as_percent_of_the_mean_size": 11.0, "mean_absolute_difference_in_changes_between_members_as_percent_of_their_mean_size": 11.0}, "LDA against r²SCAN+rVV10": {"on_each_member's_sign": {"agree": 5}, "on_each_pair's_order": {"agree": 14, "disagree": 0}, "mean_difference": -0.0983, "mean_absolute_difference_as_percent_of_the_mean_size": 13.4, "mean_absolute_difference_in_changes_between_members_as_percent_of_their_mean_size": 11.2}, "RPBE against r²SCAN+rVV10": {"on_each_member's_sign": {"agree": 4, "disagree": 0}, "on_each_pair's_order": {"agree": 13}, "mean_difference": 0.358, "mean_absolute_difference_as_percent_of_the_mean_size": 23.3, "mean_absolute_difference_in_changes_between_members_as_percent_of_their_mean_size": 15.5}}}]}